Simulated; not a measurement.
{"formula": "Ca2NCl", "space_group": "R-3m", "property": "spin–orbit splittings at the band edges", "method": {"name": "r²SCAN with spin–orbit coupling", "program": "our DFT code", "known_error": "In our tests on 11 semiconductors with no atom heavier than tellurium, r²SCAN's split-off energies were typically 5% under the measured ones (in Carrier and Wei, arXiv:cond-mat/0403409), while its gaps are usually too narrow, and its spin splittings have had only one test against measurement (Sakano et al., arXiv:1205.3005)."}, "notes": ["The bands, and so the gap, were made self-consistent with spin–orbit coupling, with no atom moved.", "The crystal has an inversion, which with time reversal keeps every level twofold, so no band's spins are split.", "Coordinates of k are in the reciprocal axes of the conventional cell.", "The remaining notes are on the crystal's structure and ground state.", "The gap in r²SCAN is typically 20 to 30% too narrow, by our tests."], "values": {"r²SCAN_gap_without_the_coupling_eV": 2.71, "r²SCAN_gap_with_the_coupling_eV": 2.71, "valence_top_at": "zone-boundary point k = (0, 0.5, 1)", "conduction_bottom_at": "zone-boundary point k = (0, 0.5, 1)", "valence_spin_splitting_meV": 0, "valence_spin_splitting_coefficient_α_eV_Å": 0, "conduction_spin_splitting_meV": 0, "conduction_spin_splitting_coefficient_α_eV_Å": 0}, "structure": {"cell": {"a": 3.647, "c": 19.728}, "sites": [["Ca", "6c", 0, 0, 0.2713], ["N", "3a", 0, 0, 0], ["Cl", "3b", 0, 0, 0.5]], "relaxed_in": "r²SCAN", "starting_structure": "a calculated one from the Materials Project"}, "ground_state": {"method": "r²SCAN", "program": "our DFT code", "energy_above_hull_meV_per_atom": 0, "magnetic_order": "none"}, "notes_on_the_results": {"notes": ["Without the coupling, neither edge is a threefold level that lies clear of the other bands, so no split-off energy is given.", "The remaining notes are on the crystal's structure and ground state.", "An estimate puts this formula's other structure higher. It rests on a stored DFT result in ABINIT's r²SCAN, shifted by a fit to the scale of our DFT code's r²SCAN. Only the shift depends on a structure that a learned potential relaxed."]}, "run_times": {"this_property": ["Our DFT code, r²SCAN+SOC single point with band energies (4 atoms, 196 k-points, with a search for the band edges over many further k-points): 5 s on 4 vCPUs (AMD EPYC)."]}}